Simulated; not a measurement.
{"formula": "Mn4ZnC2P", "space_group": "P-6m2", "property": "magnetic ground state among collinear orders", "method": {"name": "r²SCAN", "program": "dft", "known_error": "On metals of V to Ni other than oxides and halides in our tests, it told rightly whether a magnet has a net moment or is an antiferromagnet in 82 of 96, made strong magnets' net moments 14% too large on average, and gave moments to 13 of 22 that have no magnetic order. Its competing phases and elements may have used any of our builds. Put on one zero, their energies agreed within 0.13 meV per atom in nine of ten, but about one magnetic run in fifty ended in another state."}, "notes": ["The moments are spins alone, and a site's is that within a sphere whose radius is about 0.4 of its atom's shortest bond.", "A label such as Mn1 counts that element's sites, in the structure's order.", "The polarisation is averaged over about 0.1 eV.", "Moments that are too large can reverse the polarisation's sign, as they do in iron.", "In our tests r²SCAN made most magnetic metals' net moments too large, a few by over half. A weak moment can be several times too large, and even a large one may not be real."], "caution": "Some of these results are doubtful; see the notes after them.", "values": {"magnetic_order": "ferrimagnetic", "kind_of_order_is_decided_in_this_method": true, "net_moment_μB_per_formula_unit": 0.71, "magnetisation_T": 0.094, "site_moments_μB": {"Mn1": 2.28, "Mn2": -1.99, "Zn": 0.08, "C": 0.07, "P": -0.07}, "spin_polarisation_at_fermi_level_percent": 35, "list_of_orders": [{"order": "the ground state's order (spins opposed in all of the Mn1–Mn2 pairs at 2.70 Å, none of the Mn1–Mn1 pairs at 3.26 Å and none of the Mn2–Mn2 pairs at 4.18 Å)", "energy_meV_per_magnetic_atom": -29}, {"order": "spins opposed in all of the Mn1–Mn2 pairs at 2.70 Å, all of the Mn1–Mn1 pairs at 3.26 Å and none of the Mn2–Mn2 pairs at 4.18 Å", "energy_meV_per_magnetic_atom": -28}, {"order": "spins opposed in all of the Mn1–Mn2 pairs at 2.70 Å, none of the Mn1–Mn1 pairs at 3.26 Å and all of the Mn2–Mn2 pairs at 4.18 Å", "energy_meV_per_magnetic_atom": -17.9}, {"order": "parallel spins", "energy_meV_per_magnetic_atom": 0}]}, "structure": {"cell": {"a": 2.972, "c": 11.487}, "sites": [["Mn", "2g", 0, 0, 0.3604], ["Mn", "2h", "1/3", "2/3", 0.181], ["Zn", "1a", 0, 0, 0], ["C", "2i", "2/3", "1/3", 0.2581], ["P", "1d", "1/3", "2/3", 0.5]], "relaxed_in": "r²SCAN", "starting_structure": "a calculated one from the Open Quantum Materials Database"}, "ground_state": {"method": "r²SCAN", "program": "dft", "energy_above_hull_meV_per_atom": 123}, "notes_on_the_results": {"notes": ["By their coarse meshes of k-points, the list's energies can be several meV off.", "Spins are opposed in all of the Mn1–Mn2 pairs at 2.68 Å and in none of the Mn1–Mn1 pairs at 2.97 Å.", "This is the lowest state found from 24 collinear starts. The list's distances and energies, per Mn, are from rougher runs with fewer k-points, on the structure relaxed from parallel spins. With the two compared states relaxed and with the full k-points, this state lies 46 meV per Mn below parallel spins. The list leaves out further states, from −14.6 up."]}}